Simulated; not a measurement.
{"formula": "FeP3O9", "space_group": "Cc", "property": "effective masses", "method": {"name": "r²SCAN+U without spin–orbit coupling or phonons, as the bare bands' conductivity masses, averaged over each edge's carriers at 300 K", "program": "The DFT code and BoltzTraP2 26.3.1"}, "notes": ["A carrier's mass is the harmonic mean over directions.", "The distance to the next band is the least at one k-point, among the states within 0.1 eV of the edge.", "The moments are held in their order, which a real crystal may have lost at 300 K. Another order, even of nearly the same energy, can halve or double a heavy mass.", "Values are capped at 50 mₑ. A heavier mass is only rough, and the interpolation's noise can make it far too light.", "These masses can depend strongly on the U, and with the same U two codes differed by a quarter in one of our tests. Real carriers in such a crystal may hop as small polarons, which are left out.", "Coordinates of k are in the reciprocal axes of the conventional cell.", "The remaining notes are on the crystal's structure and ground state.", "In our tests on oxides, the gap in r²SCAN with a U missed measured ones by 0.5 eV on average, and was about as often too wide as too narrow.", "r²SCAN+U can choose the wrong magnetic order, or give one to a crystal that really has none."], "caution": "Some of these results are doubtful; see the notes after them.", "structure": {"cell": {"a": 13.205, "b": 19.171, "c": 9.456, "beta": 126.96}, "sites": [["Fe", "4a", 0, 0.0786, 0], ["Fe", "4a", 0.0022, 0.4108, 0.0027], ["Fe", "4a", 0.4811, 0.2564, 0.9662], ["P", "4a", 0.1295, 0.1949, 0.3043], ["P", "4a", 0.131, 0.1365, 0.8134], ["P", "4a", 0.1442, 0.4728, 0.8358], ["P", "4a", 0.2245, 0.3552, 0.708], ["P", "4a", 0.2522, 0.3136, 0.256], ["P", "4a", 0.266, 0.0206, 0.7769], ["P", "4a", 0.3479, 0.1379, 0.6556], ["P", "4a", 0.352, 0.1989, 0.1529], ["P", "4a", 0.3627, 0.469, 0.6765], ["O", "4a", 0.0184, 0.2132, 0.3006], ["O", "4a", 0.0314, 0.1084, 0.8261], ["O", "4a", 0.0477, 0.4644, 0.8683], ["O", "4a", 0.0883, 0.1688, 0.6427], ["O", "4a", 0.1004, 0.1622, 0.1405], ["O", "4a", 0.1265, 0.4691, 0.2187], ["O", "4a", 0.1294, 0.3073, 0.565], ["O", "4a", 0.1329, 0.3365, 0.0843], ["O", "4a", 0.1511, 0.0141, 0.1232], ["O", "4a", 0.1523, 0.401, 0.761], ["O", "4a", 0.2168, 0.1435, 0.4647], ["O", "4a", 0.2163, 0.1912, 0.9675], ["O", "4a", 0.2209, 0.26, 0.3548], ["O", "4a", 0.232, 0.0772, 0.8652], ["O", "4a", 0.2622, 0.4079, 0.6158], ["O", "4a", 0.2813, 0.4763, 0.021], ["O", "4a", 0.3329, 0.0625, 0.709], ["O", "4a", 0.3348, 0.2712, 0.2159], ["O", "4a", 0.3383, 0.3672, 0.3875], ["O", "4a", 0.3399, 0.3254, 0.8723], ["O", "4a", 0.3546, 0.1903, 0.7773], ["O", "4a", 0.3654, 0.0225, 0.4297], ["O", "4a", 0.3743, 0.1428, 0.2775], ["O", "4a", 0.3958, 0.5013, 0.3451], ["O", "4a", 0.4514, 0.21, 0.1268], ["O", "4a", 0.4544, 0.1377, 0.6417], ["O", "4a", 0.4718, 0.4462, 0.6792]], "relaxed_in": "r²SCAN+U (U = 2.5 eV on Fe)", "starting_structure": "a measured one from the Crystallography Open Database"}, "values": {"electron_mass_mₑ": "over 50", "electron_masses_by_direction_mₑ": {"along b": "over 50", "at 7° from a": "over 50", "at 7° from the normal to the ab plane": "over 50"}, "electron_density_of_states_mass_mₑ": 30, "effective_density_of_conduction_states_at_300_K_per_cm3": 4.1e+21, "conduction_bottom_at": "Γ", "distance_to_the_next_conduction_band_of_its_spin_eV": 0.0, "hole_mass_mₑ": 7.6, "hole_masses_by_direction_mₑ": {"at 9° from a": 4.3, "along b": 7.5, "at 9° from the normal to the ab plane": 33}, "hole_density_of_states_mass_mₑ": 7.4, "effective_density_of_valence_states_at_300_K_per_cm3": 5.1e+20, "valence_top_at": "zone-boundary point k = (0, 0, 0.5)", "distance_to_the_next_valence_band_of_its_spin_eV": 0.01}, "ground_state": {"method": "r²SCAN+U", "program": "dft", "energy_above_hull_meV_per_atom": 0, "magnetic_order": "antiferromagnetic"}, "notes_on_the_results": {"notes": ["The conduction band comes within 0.02 eV of its bottom at the zone-boundary point k = (0, 0, 0.5) too.", "Electrons, whose edge lies at Γ: 460 mₑ along b, 580 at 7° from a and 1600 at 7° from the normal to the ab plane, with a harmonic mean of 660. Their band comes within 0.02 eV of that edge at the zone-boundary point k = (0, 0, 0.5), where the gap counts as direct. Their density-of-states mass, with all bands and valleys, is 30.1 mₑ. At the edge's own wavevector, the next band of its spin lies 0.03 eV higher. Among the states within 0.1 eV of the edge, that vertical distance falls to zero."], "on_the_method": {"known_error": "We have no test on magnets or on bands as narrow as its electrons' and holes', whose masses depend strongly on the functional and the U, and whose real carriers often hop as small polarons."}}, "run_times": {"this_property": ["r²SCAN+U single point with band energies, 9 runs (78 atoms, 45 k-points, spin-polarised): from 2.4 min (bands at 1 k-point) to 12 min (bands at 160 k-points) on 16 vCPUs (AMD EPYC), summing to 72 min.", "BoltzTraP2, band interpolation and Boltzmann transport (78 atoms, 42 bands, 297 irreducible k-points): 17 s on 4 vCPUs (Intel Xeon).", "Together these used 19 vCPU-hours."]}}